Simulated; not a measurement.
{"formula": "Sr3Ir2H12", "space_group": "P-3m1", "property": "refractive index and optical absorption", "method": {"name": "r²SCAN by independent particles, moved to HSE06's gap, without excitons, local fields, phonons or spin–orbit coupling", "program": "dft", "known_error": "In our tests on 54 crystals with direct gaps over 1.2 eV, it missed the refractive index measured below the gap by 3% on average, while Abbe numbers were about a quarter too high, and absorption near the edge was often only half the measured."}, "notes": ["If p, d or f levels of Ir form a band edge, spin–orbit coupling mixes them, which can brighten a weak or forbidden transition, though not one that parity forbids.", "If this gap lies between the filled and the empty d levels of Ir, excitations within that shell can absorb light far below it.", "The onsets share the error of HSE06's gap. In our tests on nine compounds of Pd, Pt or Ir without moments, none an oxide, fluoride or chloride, HSE06 missed the measured gap by 0.3 eV on average, either way.", "Coordinates of k are in the reciprocal axes of the conventional cell.", "The remaining notes are on the crystal's structure and ground state.", "The gap in r²SCAN is typically 20 to 30% too narrow, by our tests.", "With spin–orbit coupling a gap in r²SCAN is usually too narrow, so it needn't be nearer the real one than the gap without."], "caution": "Some of these results are doubtful; see the notes after them.", "values": {"refractive_index_at_long_wavelengths": 1.99, "electronic_permittivity": 3.95, "refractive_index_at_589_nm": 2.04, "refractive_index_at_589_nm_by_polarisation": {"across c": 2.03, "along c": 2.04}, "birefringence_at_long_wavelengths": 0.004, "birefringence_at_589_nm": 0.006, "abbe_number": 29, "onset_of_direct_absorption_at_1_per_μm_eV": 4.89, "onset_above_band_gap_eV": 0.12, "onset_of_direct_absorption_at_10_per_μm_eV": 5.41, "direct_absorption_at_589_nm_per_μm": 0, "efficiency_of_an_ideal_solar_cell_0.5_μm_thick_by_direct_absorption_percent": 0.0}, "structure": {"cell": {"a": 5.191, "c": 8.509}, "sites": [["Sr", "1a", 0, 0, 0], ["Sr", "2d", "1/3", "2/3", 0.3609], ["Ir", "2d", "1/3", "2/3", 0.7528], ["H", "6i", 0.1798, 0.8202, 0.641], ["H", "6i", 0.4809, 0.5191, 0.87]], "relaxed_in": "r²SCAN", "starting_structure": "a guess, made by putting other elements into another crystal's structure, and relaxing or resizing it with learned potentials"}, "ground_state": {"method": "r²SCAN", "program": "dft", "energy_above_hull_meV_per_atom": 0, "magnetic_order": "none"}, "notes_on_the_results": {"notes": ["Every transition is moved up by 0.96 eV, which makes the least direct gap 4.88 eV, as in HSE06. The band gap in HSE06 is 4.77 eV, and without phonons nothing is absorbed between the two.", "The transition across r²SCAN's least direct gap, at a point near k = (0, 0.43, 0.16), is weak: its Kane energy 2|p|²/m is 0.06 eV, as a mean over polarisations (0.08 across c and 0.01 along c). The first transition at that point whose mean Kane energy is 1 eV or more lies 0.88 eV higher.", "The polarisations' onsets lie close together: their spread, from where one reaches 1 per μm to where all do, is 0.03 eV.", "Up to 12 eV, the mean ε₂, smoothed by 0.1 eV, has peaks of 5.6 at 6.2 eV and 5.2 at 8.6 eV.", "Spin–orbit coupling, which is left out, narrows the least direct gap by 0.29 eV, and may move the onsets by as much."]}, "run_times": {"this_property": ["HSE06 single point with band energies (17 atoms, 36 k-points, bands at 7 k-points): 14 s on 16 vCPUs (AMD EPYC).", "r²SCAN single point with independent-particle optics (17 atoms, 144 k-points, 109 bands, k·p interpolation between the k-points): 57 s on 4 vCPUs (Intel Xeon).", "r²SCAN single point with independent-particle optics (17 atoms, 144 k-points, 1 k-point for the optics, 53 empty bands): 17 s on 4 vCPUs (Intel Xeon).", "Together these used 8.7 vCPU-minutes."]}}